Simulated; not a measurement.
{"formula": "Fe6RhIr3", "space_group": "P2_1/m", "property": "orbital make-up of the electronic states", "method": {"name": "r²SCAN, with Löwdin's projections of the states", "program": "our DFT code", "known_error": "In our tests on 61 crystals, our DFT code and VASP agreed within 0.05 eV on a centre and 1 point on a share nine times in ten, but another choice of orbitals often changes a share by 10 to 60% of itself, and typically moves a centre by 0.1 eV, or by 0.3 for an early metal's d and 0.7 for a metal's p."}, "notes": ["Our DFT code projects the states on free atoms' orbitals, made orthogonal by Löwdin's method, and our own script averages over energy, so counts and shares are approximate.", "A shell's centre is the mean energy of the middle 80% of its filled states, over all its element's atoms, and its marks are the means around their 10% and 90% points. Its count includes its share of the bonds, so a formally empty shell has one too.", "Energies are from the Fermi level, and states are counted down to −12 eV. A shell may have gaps between its marks, so its centre is a mean and needn't be a level. Weight in a distant band can pull a mark far out, and the centre too.", "Densities of states are of both spins, and are converged to about 5%, except beside narrow peaks and in dips. Those at the Fermi level are averaged over about 0.1 eV, so beside a steep edge they take in its tail.", "The rest of the states lies in shells that aren't named, such as most elements' outer s, or in no orbital, as between the atoms. Most metals' empty p shells aren't projected on, so their neighbours' counts and shares take in part of that weight.", "These states are calculated without spin–orbit coupling, which would split Ir 5d.", "The remaining notes are on the crystal's structure and ground state.", "r²SCAN puts the magnetic metals Cr, Fe and Co too low in energy beside many of their compounds, so one that has been made can seem unstable, most of all where that element is among its competing phases.", "The magnetic orders were compared without spin–orbit coupling, which is strong on Rh and Ir, and can change which is lowest.", "r²SCAN can give a metal moments that are too large, or that the real one lacks, and can choose the wrong order."], "values": {"filled_shells": {"Fe 3d": {"electrons_per_atom": 6.5, "centre_eV": -3.55, "lower_mark_eV": -5.7, "upper_mark_eV": -1.2}, "Rh 4d": {"electrons_per_atom": 8.4, "centre_eV": -3.36, "lower_mark_eV": -5.6, "upper_mark_eV": -1.5}, "Ir 5d": {"electrons_per_atom": 8.1, "centre_eV": -3.47, "lower_mark_eV": -5.9, "upper_mark_eV": -1.2}}, "states_at_the_fermi_level_per_eV_per_atom": 0.44, "mean_states_per_eV_per_atom_in_ranges_from_the_fermi_level": {"−1.5 to 0 eV": 0.73, "−0.3 to 0 eV": 0.25, "0 to 0.3 eV": 0.7, "0 to 1.5 eV": 0.98}, "shares_at_the_fermi_level_percent": {"Fe 3d": 72, "Ir 5d": 12, "Rh 4d": 5, "the rest": 12}, "states_at_the_fermi_level_per_eV_per_atom_of_its_element": {"Fe 3d": 0.53, "Rh 4d": 0.2, "Ir 5d": 0.17}}, "structure": {"cell": {"a": 7.295, "b": 4.214, "c": 9.887, "beta": 119.49}, "sites": [["Fe", "2e", 0.0473, 0.25, 0.2035], ["Fe", "2e", 0.0486, 0.25, 0.6985], ["Fe", "2e", 0.2454, 0.25, 0.994], ["Fe", "2e", 0.4431, 0.25, 0.799], ["Fe", "2e", 0.6571, 0.25, 0.6013], ["Fe", "2e", 0.8552, 0.25, 0.4008], ["Rh", "2e", 0.6498, 0.25, 0.1006], ["Ir", "2e", 0.2496, 0.25, 0.5013], ["Ir", "2e", 0.4493, 0.25, 0.2983], ["Ir", "2e", 0.8499, 0.25, 0.9008]], "relaxed_in": "r²SCAN", "starting_structure": "a calculated one from the Alexandria database"}, "ground_state": {"method": "r²SCAN", "program": "our DFT code", "energy_above_hull_meV_per_atom": 17, "magnetic_order": "ferromagnetic"}, "notes_on_the_results": {"notes": ["Within 1.5 eV of the Fermi level the density of states, per eV and atom and averaged over about 0.1 eV, is highest (1.34) at −1.05 eV. Within 1.5 eV of the Fermi level it is lowest (0.20) at −0.25 eV."]}, "run_times": {"this_property": ["Our DFT code, r²SCAN single point with density of states (20 atoms, 180 k-points, 1,280-point k-mesh for the density of states, spin-polarised): 9.7 min on 16 vCPUs (Intel Xeon)."]}}